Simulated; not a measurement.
{"formula": "Nb5VRu2", "space_group": "I4/mmm", "property": "electric field gradients and quadrupole couplings", "method": {"name": "r²SCAN", "program": "dft", "known_error": "In our tests on 74 crystals, 83 quadrupole couplings of various elements lay typically 10% from the measured ones, and within 25% four times in five, though small ones can be far off."}, "notes": ["The gradients are for atoms at rest. Vzz is the tensor's principal value of largest size. A coupling is the size of eQVzz/h, for the isotope's tabulated quadrupole moment Q (Stone, IAEA, INDC(NDS)-0833, 2021). A site's number counts its element's sites in the structure's order."], "caution": "Some of these results are doubtful; see the notes after them.", "structure": {"cell": {"a": 6.38, "c": 6.358}, "sites": [["Nb", "2a", 0, 0, 0], ["Nb", "8f", 0.25, 0.25, 0.25], ["V", "2b", 0, 0, 0.5], ["Ru", "4c", 0, 0.5, 0]], "relaxed_in": "r²SCAN", "starting_structure": "a calculated one from the Alexandria database"}, "values": {"sites": {"Nb1": {"Vzz_1e21_V_per_m2": -4.67, "asymmetry": 0.0, "Vzz_axis": "along c", "isotope": "93Nb", "quadrupole_coupling_size_MHz": 36.1, "highest_NQR_line_MHz": 6.02}, "Nb2": {"Vzz_1e21_V_per_m2": 2.62, "asymmetry": 0.12, "Vzz_axis": "at 24° to its shortest bond (to Nb)", "isotope": "93Nb", "quadrupole_coupling_size_MHz": 20.3, "highest_NQR_line_MHz": 3.38}, "V": {"Vzz_1e21_V_per_m2": -2.5, "asymmetry": 0.0, "isotope": "51V", "quadrupole_coupling_size_MHz": 3.14, "highest_NQR_line_MHz": 0.673}, "Ru": {"Vzz_1e21_V_per_m2": 7.45, "asymmetry": 0.39, "isotope": "101Ru", "quadrupole_coupling_size_MHz": 82.9, "highest_NQR_line_MHz": 24.2}}}, "ground_state": {"method": "r²SCAN", "program": "dft", "energy_above_hull_meV_per_atom": 21, "magnetic_order": "none"}, "notes_on_the_results": {"notes": ["By Löwdin's projections, Nb1's d orbitals hold 4.50 electrons, and dxy + dx²−y² − (dxz + dyz)/2 − dz² is +0.01, with z along the axis of Vzz; Nb2's d orbitals hold 4.26 electrons, and dxy + dx²−y² − (dxz + dyz)/2 − dz² is −0.21, with z along the axis of Vzz. These counts move charge from anions to cations, so they compare only between sites with like neighbours, and to about 0.03 electron. A positive imbalance makes Vzz more positive, but uneven p orbitals, which aren't counted, often outweigh it.", "At V and Ru, a coarser mesh of k-points may change the gradient by up to a quarter, or by 0.04 × 10²¹ V/m² where it is small."]}, "run_times": {"this_property": ["r²SCAN single point with electric field gradients (8 atoms, 2,916 k-points): 12 s on 16 vCPUs (AMD EPYC).", "r²SCAN single point with electric field gradients (8 atoms, 1,372 k-points): 19 s on 4 vCPUs (AMD EPYC).", "r²SCAN single point (8 atoms, 9×9×9 k-mesh): 20 s on 4 vCPUs (AMD EPYC).", "Together these used 5.8 vCPU-minutes."]}}